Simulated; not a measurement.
{"property": "capture of carriers at a defect's level", "host": "β-Si₃N₄", "formula": "Si3N4", "space_group": "P6_3/m", "defect": "Tc on a site of Si", "symbol": "Tc_Si", "level": "(-2/-3)", "method": "Every value is calculated by DFT, and not measured, in our plane-wave PAW DFT code. Each is under its method's name: the screened hybrid HSE06; DD-r²SCAN, which is r²SCAN with a share of 1/ε∞ = 0.248 of unscreened exact exchange; the middle-range hybrid HISS; or plain r²SCAN, whose gap is too narrow. The cell has 168 sites, on r²SCAN's lattice, with one mean-value k-point and smooth cutoffs centred on 480 eV (HSE06 and HISS) and 510 eV (DD-r²SCAN and r²SCAN). Each charge's start came from a search of many sites, shapes and spins in r²SCAN and HSE06. HSE06 relaxed those starts. To find two states that a downhill path joins, one charge's structure is then given the other charge and relaxed. Each method relaxed both states at those spins, and followed each along the line through the minima, with closed shells kept unpolarised. Lower electronic states were searched for at both minima's structures, and not at the other points. The points take a looser SCF tolerance than the default, which moved a test's energy by under 0.2 meV. Where the carrier leaves its orbital on the defect, the difference of the two curves is extended as a straight line. Levels have Kumagai and Oba's correction (Phys. Rev. B 89, 195205), and count from that method's own band edges. The ions beyond the cell are added, as a second vibration that a point charge displaces, to the relaxation energies, Huang–Rhys factors, light, barriers and cross-sections. Cross-sections follow Alkauskas, Yan and Van de Walle (Phys. Rev. B 90, 075202), on each method's anharmonic curves. All take HSE06's electron–phonon coupling with the bands within 26 meV of the edge, uncorrected for the cell's charge, and a point charge's Sommerfeld factor at HSE06's harmonic mean mass. That analysis is by our own code. There is no spin–orbit coupling, dispersion term, vibrational entropy or narrowing of the gap by vibrations.", "lab_check": {"result": "This kind missed most of the marks that were set before it was compared with measurements. Only its levels passed. The figures are HSE06's, mostly for Si, Ge and GaN, and no gate oxide or silicon nitride was checked.", "levels": "Passed in HSE06 and DD-r²SCAN, and missed in the other two. 55 of 57 were found, and missed by 0.13 eV on average (10% of the gap), and by up to 0.67. DD-r²SCAN's missed by 0.13, HISS's by 0.18 and r²SCAN's by 0.28. Differences within a host missed by 0.14 eV, which is 90% of their mean size, though those over 0.2 eV had the right sign in 93% of pairs. The only three in oxides (Ga₂O₃ and ZnO) were all about 0.4 eV too shallow (34 to 71% of their depth). HSE06's gaps of GaN and AlN are 8% too narrow, and the other hybrids' 5 to 16% too wide. Oxides' gaps may be further off.", "relaxation_energies": "Missed. 20 were too large by 0.17 eV on average (53% of the measured mean), as an offset and not a factor, and the other hybrids' were larger still. In GaN about 0.07 eV of that comes from how the measured ones are defined. Changes within a host were good to 28%, and those over 0.1 eV had the right sign in 96% of pairs. Ten phonon energies were 37% too low, largely as they leave out the ions beyond the cell.", "light": "Missed. All 16 energies were too low, by 0.45 eV on average (17%; DD-r²SCAN's missed by 12% and HISS's by 11%) and by up to 1.3 in ZnO, though changes over 0.2 eV within a host all had the right sign. Ten widths in GaN were within 11% on average, but their order was unreliable.", "cross_sections": "Missed badly. 30 of 44 got a value. The 16 that release under three times their relaxation energy were off by a median factor of 10, and by up to 10⁵. The other 14 were off by a median factor of about 6,000, and by up to 10¹⁰ or more, nearly all too low, as were all 7 at attractive centres.", "barriers": "Missed. The cross-sections' own had a value for only 11, which missed by 0.02 eV on average, or as much as their size. Of the 16 classical barriers on the curves, 8 were under 0.1 eV, and the rest were 0.12 to 2.3 eV. So a high barrier or a small cross-section here doesn't show that the real capture is slow."}, "known_error": "A random sample, of 69 levels of 25 defects, was repeated in HSE06 in a cell about twice as large, at one k-point. In gaps over 2 eV the levels moved by 0.3% of the gap on average, the relaxation energies by 1.5% of their mean and the barriers by 5% of theirs. In narrower gaps those were 1.3%, 7% and 27%, the last mostly in a few cases. Cross-sections typically moved under twofold, but at worst by over 10⁵ (in Ge). By the later, fuller set of those repeats, about one in nine distances between the minima, and one in seven Huang–Rhys factors, moved by 10% or more. Searching 26 crossings in all coordinates changed their barriers by about 20% of their mean, and lowered 5 by over 0.1 eV. In a small cell, VASP's HSE06 repeated 172 sums of the two relaxation energies to 0.3% of their mean in the wider gaps, and to 0.5% in the narrower. In one more it ended in another electronic state, and was 55% higher. A barrier that rests on an extended curve is rough. Searching 47 defects again, with three times the random moves, found a state that was over 0.1 eV lower at 5 of their 154 stable charges (3%), all in oxides.", "definitions": "Q is the mass-weighted distance along the straight line from the higher charge's minimum (x = 0) to the lower's (x = 1). A charge's relaxation energy is its energy at the other's structure above its own minimum. Its phonon energy is from the cell's curvature along Q about that minimum, and its Huang–Rhys factor counts the phonons in its relaxation. A barrier on the curves is the least classical energy at which the two states meet, with the carrier at its band's edge. Tunnelling or a crossing off the line can make a real activation energy far lower, and a repulsive centre's field adds to it. Marcus's is (released − λ)²/4λ, for the mean relaxation energy λ, where the two are within twofold. A capture is inverted if it releases more than the final charge's relaxation energy. Light's energies are vertical ones, between the level and that band's edge. They're given where they lie in the gap and both charges keep the carrier on the defect, and don't show that it glows. A width is at half height, for a Gaussian. It takes one vibration along the line for all those in the cell, and so is narrower than they would give wherever soft and stiff ones both take part. A cross-section is for direct capture by many phonons alone, into one final structure, and is the coefficient over √(3kT/m), with the density-of-states mass. It leaves out capture through excited or hydrogen-like states, other vibrations, Auger capture and light, so a real one can be far larger. The carrier is taken to be in its band, though many oxides trap holes by themselves. A host's atom between the sites, with an empty site beside it, has sometimes just swung aside by about 1 Å, with its bonds whole. A small v is a vacancy.", "notes_with_values_in_HSE06_unless_they_name_another_method": ["Some of these results are doubtful; see the notes after them."], "band_gap_eV": {"HSE06": 5.77, "DD-r²SCAN": 6.95, "HISS": 6.62, "r²SCAN": 4.99}, "level_above_valence_band_eV": {"HSE06": 5.66, "DD-r²SCAN": 6.41, "HISS": 6.47, "r²SCAN": 4.99}, "distance_between_the_minima_u½Å": {"HSE06": 3.28, "DD-r²SCAN": 3.57, "HISS": 3.56, "r²SCAN": 3.09}, "longest_move_of_an_atom_Å": {"HSE06": 0.3, "DD-r²SCAN": 0.31, "HISS": 0.31, "r²SCAN": 0.28}, "part_of_each_relaxation_energy_from_ions_beyond_the_cell_eV": 0.21, "states": [{"charge": -2, "net_spin_μB": 1, "structure_in_HSE06": "One Tc lies 0.53 Å from a 4-fold site of Si, with 5 N at 1.96 to 2.45 Å.", "relaxation_energy_eV": {"HSE06": 0.95, "DD-r²SCAN": 1.01, "HISS": 1.07, "r²SCAN": 0.87}, "phonon_energy_meV": {"HSE06": 24, "DD-r²SCAN": 23, "HISS": 24, "r²SCAN": 23}, "Huang_Rhys_factor": {"HSE06": 33.0, "DD-r²SCAN": 37.0, "HISS": 37.0, "r²SCAN": 30.0}}, {"charge": -3, "net_spin_μB": 0, "structure_in_HSE06": "One Tc lies 0.76 Å from a 4-fold site of Si, with 5 N at 2.07 to 2.37 Å and 1 Si at 2.34 Å.", "relaxation_energy_eV": {"HSE06": 0.92, "DD-r²SCAN": 1.03, "HISS": 1.0, "r²SCAN": 0.87}, "phonon_energy_meV": {"HSE06": 29, "DD-r²SCAN": 29, "HISS": 29, "r²SCAN": 29}, "Huang_Rhys_factor": {"HSE06": 27.0, "DD-r²SCAN": 30.0, "HISS": 29.0, "r²SCAN": 24.0}}], "electron_capture": {"reaction": "Tc_Si(-2) + e⁻ → Tc_Si(-3)", "centre": "repulsive", "energy_released_eV": {"HSE06": 0.11, "DD-r²SCAN": 0.55, "HISS": 0.16, "r²SCAN": 0.0}, "barrier_on_the_curves_eV": {"DD-r²SCAN": 0.07}, "Marcus's_barrier_eV": {"HSE06": 0.18, "DD-r²SCAN": 0.05, "HISS": 0.19, "r²SCAN": 0.22}, "absorbed_light_that_frees_the_carrier_eV": {"HSE06": 1.06, "DD-r²SCAN": 1.55, "HISS": 1.23, "r²SCAN": 0.87}, "doubts_on_the_cross_section": "A point charge overstates the repulsion of so heavy or weakly screened a carrier.", "direct_multiphonon_cross_section_at_300_K_cm²": {"HSE06": 3.6e-22, "DD-r²SCAN": 8.6e-20, "HISS": 3.3e-22, "r²SCAN": 6.9e-23}, "its_range_among_the_hybrids_in_decades": 2.4, "in_HSE06": {"coupling_eV_per_u½Å": 0.061, "coupling_taken_at": "Tc_Si(-3)", "Sommerfeld_factor_at_300_K": 1.1e-05, "coefficient_at_300_K_cm³_per_s": 4.9e-15, "cross_section_cm²": {"150 K": "under 1e-24", "450 K": 1e-20}, "its_activation_energy_near_300_K_eV": 0.24}}, "hole_capture": {"reaction": "Tc_Si(-3) + h⁺ → Tc_Si(-2)", "centre": "attractive", "energy_released_eV": {"HSE06": 5.66, "DD-r²SCAN": 6.41, "HISS": 6.47, "r²SCAN": 4.99}, "barrier_rests_on_an_extended_curve_in": "HSE06, DD-r²SCAN, HISS and r²SCAN", "barrier_on_the_curves_eV": {"HSE06": "over 2.5", "DD-r²SCAN": "over 2.5", "HISS": "over 2.5", "r²SCAN": "over 2.5"}, "Marcus's_barrier_eV": {"HSE06": "over 2.5", "DD-r²SCAN": "over 2.5", "HISS": "over 2.5", "r²SCAN": "over 2.5"}, "emitted_light_eV": {"HSE06": 4.71, "DD-r²SCAN": 5.4, "HISS": 5.4, "r²SCAN": 4.12}, "its_width_at_0_K_eV": {"HSE06": 0.5, "DD-r²SCAN": 0.5, "HISS": 0.51, "r²SCAN": 0.49}, "doubts_on_the_cross_section": "In HSE06 the capture releases over three times its relaxation energy, where one vibration gives far too little, and other routes usually take over. An attractive centre often captures much faster through its hydrogen-like states.", "direct_multiphonon_cross_section_at_300_K_cm²": {"HSE06": "under 1e-24", "DD-r²SCAN": "under 1e-24", "HISS": "under 1e-24", "r²SCAN": "under 1e-24"}, "in_HSE06": {"coupling_eV_per_u½Å": 0.045, "coupling_taken_at": "Tc_Si(-2)", "Sommerfeld_factor_at_300_K": 62.0}}, "agreement_between_methods": {"the_level_lies": {"in the gap's upper half": "HSE06, DD-r²SCAN and HISS", "outside the gap": "r²SCAN"}, "the_lower_barrier_on_the_curves_is": {"the electron's": "HSE06, DD-r²SCAN, HISS and r²SCAN"}, "the_electron's_capture_is": {"not inverted": "HSE06, DD-r²SCAN, HISS and r²SCAN"}, "the_hole's_capture_is": {"inverted": "HSE06, DD-r²SCAN, HISS and r²SCAN"}, "range_of_λ_among_the_hybrids_as_percent_of_its_mean": 10}, "atoms_in_HSE06": {"orbital_that_takes_the_carrier": "By Löwdin's projections at x = 0.5 and one k-point, which can make like atoms differ, it has 71% on Tc1 (mostly d) and 6% on N1 (mostly p), and 1% on the half of the atoms that is furthest from the defect.", "bonds_and_near_distances_that_change_most_Å_from_-2_to_-3": ["Si1–Tc1 2.607 → 2.343", "N4–Tc1 2.200 → 2.357", "N1–Tc1 1.959 → 2.075", "N2–Tc1 2.034 → 2.122", "N5–Tc1 2.451 → 2.372", "N3–Tc1 2.046 → 2.099"], "columns": "atom | place at x = 0, in Å from the defect's middle | move to x = 1, in Å | moments at x = 0 and 1, in μB | Bader charges likewise", "nearest_atoms": ["Tc1 | 0.00 0.00 0.00 | -0.10 0.17 -0.16 | 0.72 0.00 | 1.10 0.67", "N1 | 0.73 1.80 0.21 | 0.10 0.12 0.25 | 0.04 0.00 | -2.21 -2.25", "N2 | -0.49 -0.96 1.72 | -0.04 0.14 -0.07 | 0.04 0.00 | -2.21 -2.23", "N3 | -0.46 -1.10 -1.66 | 0.04 -0.14 -0.01 | 0.04 0.00 | -2.25 -2.29", "N4 | 1.97 -0.98 0.06 | 0.00 0.03 -0.02 | 0.01 0.00 | -2.21 -2.24", "N5 | -2.08 1.29 0.08 | -0.08 0.03 0.01 | 0.00 0.00 | -2.37 -2.36", "Si1 | -0.76 2.49 0.10 | 0.06 -0.07 0.02 | 0.00 0.00 | 3.18 3.09"]}, "curves_in_HSE06": {"columns": "x | Q in u½Å | the cell's energy in eV above its own minimum, of Tc_Si(-2) | of Tc_Si(-3). Brackets mark a point that the curve leaves out, as one charge's electrons are changing their state there or before it, and a dash one that wasn't obtained.", "points": ["-1.85 | -6.08 | 2.617 | –", "-1.57 | -5.16 | 1.757 | –", "-0.89 | -2.93 | 0.554 | –", "-0.45 | -1.47 | 0.148 | (1.247)", "0.00 | 0.00 | 0.000 | 0.715", "0.25 | 0.82 | 0.044 | 0.442", "0.50 | 1.64 | 0.176 | 0.217", "0.75 | 2.46 | 0.403 | 0.060", "1.00 | 3.28 | 0.741 | 0.000", "1.39 | 4.57 | 1.551 | 0.185", "1.69 | 5.55 | 2.455 | 0.628", "2.00 | 6.56 | 3.687 | 1.421", "2.31 | 7.59 | (5.270) | 2.615"]}, "host_crystal": {"primitive_cell_Å": ["0.0000 0.0000 -2.9061", "3.8027 -6.5865 0.0000", "-7.6055 0.0000 0.0000"], "supercell_matrix": [[0, 2, 1], [0, 1, -1], [-4, -1, 0]], "nearest_image_Å": 13.2, "means_over_directions_in_r²SCAN": {"optical_permittivity": 4.02, "static_permittivity": 7.75, "mean_longitudinal_optical_phonon_meV": 130}, "masses_of_one_band_and_valley_in_HSE06": {"electron": {"density_of_states": 0.71, "harmonic_mean": 0.47}, "hole": {"density_of_states": 1.0, "harmonic_mean": 0.96}}}, "notes_on_the_results": {"notes_with_values_in_HSE06_unless_they_name_another_method": ["This Tc_Si(-3) lies 0.42 eV above the lowest that was found at that charge, and so is metastable. The level between the two charges' lowest states is at 5.24 eV from the valence band's edge.", "Tc_Si(-3) is never the lowest charge (a negative U), by at least 0.32 eV: -2 and -5 are equal at 4.92 eV from the valence band's edge.", "At its own structure Tc_Si(-3) has a lower electronic state than the one whose values are given: by 0.02 eV in DD-r²SCAN (net spin 0 μB).", "At the other charge's structure Tc_Si(-3) has a lower electronic state than the one whose values are given: by 0.34 eV in HSE06 (net spin 2 μB), 0.51 eV in DD-r²SCAN (net spin 2 μB), 0.47 eV in HISS (net spin 2 μB) and 0.29 eV in r²SCAN (net spin 2 μB).", "In r²SCAN the level lies outside the gap, so one of the two charges would give up its carrier to a band."]}, "run_times": ["HSE06 relaxation and search for lower electronic states in our DFT code, 4 runs (168 atoms): 25 to 46 s each on one H100.", "HSE06 in our DFT code: both charges' relaxations, the points of both curves, and the searches for lower electronic states (168 atoms): 208 s on one H100.", "HSE06 relaxation of the perfect supercell, and band edges in the primitive cell, in our DFT code (168 atoms): 27 s on one H200.", "HSE06 electron–phonon couplings with the band edges in our DFT code (168 atoms): 116 s on one H100.", "DD-r²SCAN in our DFT code: both charges' relaxations, the points of both curves, and the searches for lower electronic states (168 atoms): 526 s on one H100.", "DD-r²SCAN relaxation of the perfect supercell, and band edges in the primitive cell, in our DFT code (168 atoms): 17 s on one H200.", "HISS in our DFT code: both charges' relaxations, the points of both curves, and the searches for lower electronic states (168 atoms): 599 s on one H100.", "HISS relaxation of the perfect supercell, and band edges in the primitive cell, in our DFT code (168 atoms): 37 s on one H200.", "r²SCAN in our DFT code: both charges' relaxations, the points of both curves, and the searches for lower electronic states (168 atoms): 1,477 s on 32 vCPUs (Intel Xeon).", "r²SCAN relaxation of the perfect supercell, and band edges in the primitive cell, in our DFT code (168 atoms): 12 s on 32 vCPUs (AMD EPYC)."]}